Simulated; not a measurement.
{"formula": "La2O2(SeO3)", "space_group": "Pc", "property": "piezoelectric response", "method": {"name": "r²SCAN, from the Berry phases and stresses of strained cells, the Born charges and the vibrations at Γ, at 0 K", "program": "dft", "known_error": "In our tests of r²SCAN on three crystals like wurtzite, d₃₃ was 2 to 20% from the measured one, and a soft crystal's coefficients, or those whose electrons' and atoms' parts largely cancel, can be much further off."}, "notes": ["The coefficients are the independent ones of one domain, in Voigt's notation, with x along a and y in the plane of a and b. e is for a held strain, and d for a free crystal. Both change sign in the inverted crystal.", "The remaining notes are on the crystal's structure and ground state.", "The gap in r²SCAN is typically 20 to 30% too narrow, by our tests."], "caution": "Some of these results are doubtful; see the notes after them.", "structure": {"cell": {"a": 8.858, "b": 11.278, "c": 5.719, "beta": 108.39}, "sites": [["La", "2a", 0, 0.1097, 0], ["La", "2a", 0.338, 0.1154, 0.6548], ["La", "2a", 0.6402, 0.3838, 0.8163], ["La", "2a", 0.6615, 0.111, 0.3373], ["Se", "2a", 0.3237, 0.3697, 0.1417], ["Se", "2a", 0.9628, 0.3645, 0.4531], ["O", "2a", 0.0286, 0.2518, 0.6532], ["O", "2a", 0.1654, 0.0007, 0.8298], ["O", "2a", 0.2466, 0.261, 0.2734], ["O", "2a", 0.4498, 0.2902, 0.0253], ["O", "2a", 0.4567, 0.4427, 0.3846], ["O", "2a", 0.4938, 0.0119, 0.9921], ["O", "2a", 0.6073, 0.2129, 0.6736], ["O", "2a", 0.8197, 0.4312, 0.5529], ["O", "2a", 0.8339, 0.0018, 0.1665], ["O", "2a", 0.8457, 0.2883, 0.1967]], "relaxed_in": "r²SCAN", "starting_structure": "a guess, made by putting other elements into another crystal's structure, and relaxing or resizing it with learned potentials"}, "values": {"largest_longitudinal_e_C_per_m2": 1.31, "largest_longitudinal_d_pC_per_N": 15.9, "largest_shear_d_pC_per_N": null, "size_of_hydrostatic_d_pC_per_N": null, "largest_longitudinal_g_mV_m_per_N": 84.8, "largest_thickness_coupling_k2_percent": null, "largest_shear_thickness_coupling_k2_percent": null, "largest_clamped_film_e31f_C_per_m2": 0.93, "largest_harvesting_figure_GPa": null, "e_C_per_m2": {"e11": 0.93, "e12": 1.04, "e13": 0.63, "e15": 0.32, "e24": 0.08, "e26": 0.12, "e31": 0.57, "e32": 0.53, "e33": 0.47, "e35": 0.12}, "d_pC_per_N": null, "elastic_constants_GPa": {"C11": 82.3, "C12": 16.0, "C13": 28.4, "C22": 79.1, "C23": 30.1, "C33": 122, "C44": 29.1, "C55": 36.7, "C66": 24.1, "C15": -9.6, "C25": -6.5, "C35": -10.1, "C46": -8.7}}, "ground_state": {"method": "r²SCAN", "program": "dft", "energy_above_hull_meV_per_atom": 8, "magnetic_order": "none"}, "notes_on_the_results": {"notes": ["The longitudinal e is largest in size along (x, y, z) = (0.85, 0.00, 0.52), at +1.31 C/m². Of that, −0.06 comes from the electrons with the atoms held, and +1.37 from the atoms' shifts, to which the vibration at 41 cm⁻¹ (58% La, 23% O and 18% Se, by kinetic energy) gives +1.06.", "The coupling k² of a plate's longitudinal thickness vibration is too unsure to count as a result, since a strain or a vibration is so soft that a small error in its stiffness would change it by more than a quarter. A shear thickness vibration's k² is too unsure to count as a result, since a small error in the forces would change it by more than a quarter.", "In a film that its substrate holds in the plane, the transverse coefficient e₃₁,f, which is the charge on its faces for a stretch in the plane, is up to 0.93 C/m² in size, with the film's normal along (x, y, z) = (0.97, 0.00, 0.24). With that normal, e₃₁,f is +0.93 C/m² for a stretch along (x, y, z) = (0.00, 1.00, 0.00), against +0.17 for one across that. Of the +0.93, +0.01 comes from the electrons with the atoms held, and +0.92 from the atoms' shifts, which follow the vibration at 41 cm⁻¹ (58% La, 23% O and 18% Se, by kinetic energy). Its square over the permittivity is too unsure to count as a result, since a small error in the forces would change that by more than a quarter.", "The strain coefficients d are too unsure to count one by one, since together they would change by more than a quarter with C₁₁, C₂₂, … C₆₆ each 1 GPa stiffer and the vibrations stiffer by their likely error. Most of that change comes from the vibrations, the lowest of which is at 41 cm⁻¹. So stiffened, the largest shear coefficient would be 11.2 pC/N. The largest longitudinal d is less sensitive, and is 15.9 pC/N in size, with the field along (x, y, z) = (0.88, 0.00, 0.47). A plate's largest voltage coefficient g is less sensitive, and is 84.8 mV m/N in size, with the field along (x, y, z) = (0.66, 0.66, 0.35). The hydrostatic coefficient is too unsure to count as a result, since a small error in the forces would change it by more than a quarter.", "Those oversensitive figures came out as follows: the longitudinal k² 11.9%, the shear k² 4.4%, e₃₁,f²/ε 4.9 GPa, the largest shear coefficient 15.3 pC/N and the hydrostatic coefficient 26.5 pC/N.", "The remaining notes are on the crystal's structure and ground state.", "The crystal lies 8 meV per atom above another structure of this formula, one from our own calculations in space group Cmc2_1."]}, "run_times": {"this_property": ["r²SCAN DFPT Γ-point phonons, permittivity and Born charges with their ground state (32 atoms, 24 k-points, further k-points of its own for the field's response): 3.1 min on 16 vCPUs (Intel Xeon).", "r²SCAN single point with Berry-phase polarisation, 9 runs (32 atoms, 45 k-points): 15 to 71 s each on 16 vCPUs, summing to 5.7 min.", "Together these used 2.4 vCPU-hours."]}}